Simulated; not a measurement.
{"formula": "ZrO2", "space_group": "P2_1/c", "property": "band gap under pressure", "method": {"name": "r²SCAN, from cells of slightly less and more volume with the shape and atoms relaxed, at 0 K", "program": "dft", "known_error": "In our tests of r²SCAN on nine mostly stiff crystals without moments, the gap's dE/d ln V was on average 1.0 eV from the measured one and its dE/dP 7 meV per GPa, though a soft crystal's error per GPa can be many times that."}, "notes": ["The remaining notes are on the crystal's structure and ground state.", "The gap in r²SCAN is typically 20 to 30% too narrow, by our tests."], "caution": "Some of these results are doubtful; see the notes after them.", "structure": {"cell": {"a": 5.154, "b": 5.226, "c": 5.332, "beta": 99.41}, "sites": [["Zr", "4e", 0.2239, 0.0422, 0.2903], ["O", "4e", 0.0503, 0.7428, 0.5224], ["O", "4e", 0.4313, 0.1673, 0.6551]], "relaxed_in": "r²SCAN", "starting_structure": "a measured one from the Crystallography Open Database"}, "values": {"gap_slope_with_pressure_meV_per_GPa": null, "gap_slope_with_log_volume_eV": null, "least_direct_gap_slope_with_log_volume_eV": null, "hydrostatic_bulk_modulus_GPa": 176}, "measured": ["The measured bulk modulus is 187 GPa (quoted by Delarmelina et al., Physical Chemistry Chemical Physics, 2020).", "Crystals usually soften as they warm, so a modulus that is measured at room temperature tends to lie below the true one at 0 K.", "Measured: bulk modulus 210 GPa (ZrO2 type, 7-coordinated)."], "ground_state": {"method": "r²SCAN", "program": "dft", "energy_above_hull_meV_per_atom": 0, "band_gap_eV": 4.16, "magnetic_order": "none"}, "notes_on_the_results": {"notes": ["With 2% less and more volume (steps of 0.02 in ln V), and the shape and atoms relaxed, the pressure changes by +3.19 and −3.85 GPa, which is a bulk modulus of 176 GPa. Each 1% of volume changes a by 0.42%, b by 0.04% and c by 0.58%, and the angles too.", "The r²SCAN gap changes by +57 meV when squeezed and by +18 meV when stretched. Those make no single slope. The squeezed side alone gives a dE/d ln V of −2.87 eV and the stretched side 0.91, and neither counts as a result.", "The least direct gap changes by +60 meV when squeezed and by +14 meV when stretched. Those make no single slope. The squeezed side alone gives a dE/d ln V of −3.01 eV and the stretched side 0.70, and neither counts as a result."]}, "run_times": {"this_property": ["r²SCAN relaxation in a fixed cell, 9 runs (12 atoms, 280 k-points): from 17 s (5 steps) to 50 s (7 steps) on 16 vCPUs, summing to 4.2 min.", "r²SCAN single point with band energies, 3 runs (12 atoms, 72 k-points, bands at 82 k-points): 7 s each on 4 vCPUs (AMD EPYC), summing to 21 s.", "Together these used 68 vCPU-minutes."]}}